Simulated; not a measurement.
{"material": "amorphous Hf₀.₆La₀.₄O₁.₈ on 4H-SiC", "family": "amorphous insulators on GaN and silicon carbide", "design": {"channel": "4H-SiC", "host": "Hf", "guest": "La", "share": 0.4, "nitrogen": 0}, "what": "one cell of amorphous Hf₀.₆La₀.₄O₁.₈", "formula": "Hf21La14O63", "method": "Quenched from the melt with the learned potential PET-MAD, which also gave the vibrations, and relaxed with its cell in r²SCAN (our DFT code). The gap with vibrations is from one snapshot, so its difference from the gap at rest is noisy. A gap is at Γ. It passes over one filled level for every 20 anions, and up to as many empty ones that are spread over fewer than ten atoms. The optical permittivity is from r²SCAN in VASP.", "check_against_measurements": {"summary": "Barriers for holes were compared with 18 photoemission values from three groups, mostly of simple oxides on GaN. A change of insulator within one group's values was 0.63 eV off, against 1.03 eV for predicting no change, but among the metal oxides alone it was hardly better than predicting no change. Barriers for electrons failed the same check (1.6 eV off, no better than no change), and oxynitrides, the interface's own dipole and the other properties are unchecked.", "properties": {"barrier for holes": {"bar": "missed, with an error in a change of 0.63 eV, where 0.5 was allowed and predicting no change gives 1.03", "least_change_taken_as_resolved": "0.65 eV"}}, "failed": {"barrier for electrons": "an error in a change of 1.63 eV, against a bar of 0.50 and 1.60 for predicting no change"}}, "known_limit": "Against 12 measured cases on GaN and SiC, ten of this method's conduction edges were within about 0.8 eV, as often high as low. MgO's was about 3 eV too low, and that of an oxide of Al and Ti 1.5 eV too high. So a change in the barrier for electrons between insulators was no better than predicting none.", "caveats": ["By our own rule, a cell is partly crystallised if its cations' strongest Bragg peak is over half a perfect crystal's. Glassy ones have 0.15 to 0.4 of it, and some lie between.", "The hybrid's gaps of these glasses can miss those of real films by about 2 eV either way. Silica's is 9.9 eV against a measured 8.9 (Afanas'ev and Stesmans, 2000), and MgO's barriers on GaN are 2.3 eV for holes and 0.1 for electrons, against a measured 1.2 and 2.8 (Supardan and colleagues, 2019)."], "quench_ps": 14.1, "partly_crystallised": false, "density_g_cm3": 7.894, "optical_permittivity_zz": 4.172, "gap_ev": {"r2scan": 4.372, "hse06": 5.464, "dielectric_dependent_pbe0": 6.117, "dielectric_dependent_pbe0_with_vibrations": 5.857}, "cations": {"Hf": {"anions_around": 6.095, "median_bond_angstrom": 2.089}, "La": {"anions_around": 7.286, "median_bond_angstrom": 2.509}}, "largest_force_left_ev_angstrom": 0.04, "structure_from_learned_potential": {"lattice_angstrom": [[11.191, 0.0, 0.0], [0.0, 11.191, 0.0], [0.0, 0.0, 11.191]], "sites_fractional": [["O", 0.843, 0.6889, 0.4163], ["La", 0.431, 0.3799, 0.566], ["O", 0.1129, 0.4811, 0.3455], ["O", 0.8493, 0.3603, 0.0715], ["Hf", 0.2261, 0.3676, 0.2484], ["La", 0.1275, 0.2351, 0.6043], ["O", 0.4012, 0.3783, 0.3462], ["La", 0.0186, 0.5317, 0.0832], ["O", 0.3095, 0.5628, 0.5165], ["O", 0.1884, 0.0336, 0.5205], ["Hf", 0.257, 0.0955, 0.185], ["O", 0.3332, 0.6244, 0.2876], ["O", 0.7651, 0.1005, 0.3586], ["O", 0.3334, 0.2091, 0.5707], ["O", 0.2494, 0.8024, 0.4408], ["Hf", 0.1748, 0.5562, 0.632], ["Hf", 0.5891, 0.055, 0.3166], ["Hf", 0.3676, 0.0613, 0.487], ["O", 0.7239, 0.1193, 0.6709], ["Hf", 0.8944, 0.7599, 0.5722], ["O", 0.8162, 0.6326, 0.1151], ["O", 0.3971, 0.0557, 0.3069], ["La", 0.9929, 0.0555, 0.3629], ["Hf", 0.7944, 0.7282, 0.9594], ["O", 0.3272, 0.2585, 0.1355], ["O", 0.0694, 0.6574, 0.5199], ["O", 0.8149, 0.8872, 0.8738], ["O", 0.0971, 0.1463, 0.7876], ["O", 0.8383, 0.5482, 0.8997], ["La", 0.5962, 0.9466, 0.7017], ["O", 0.4922, 0.8465, 0.8662], ["O", 0.8601, 0.1635, 0.8974], ["Hf", 0.7001, 0.2406, 0.8078], ["O", 0.524, 0.6844, 0.6656], ["O", 0.4246, 0.9242, 0.5808], ["O", 0.5716, 0.3345, 0.716], ["O", 0.8147, 0.3567, 0.7228], ["O", 0.6125, 0.0985, 0.8916], ["O", 0.3519, 0.0174, 0.038], ["La", 0.449, 0.7296, 0.4545], ["Hf", 0.7128, 0.4839, 0.057], ["Hf", 0.0469, 0.8498, 0.1214], ["Hf", 0.1796, 0.652, 0.3588], ["O", 0.2514, 0.3993, 0.6891], ["O", 0.0378, 0.3795, 0.9035], ["O", 0.2331, 0.4832, 0.0951], ["La", 0.7773, 0.0187, 0.0347], ["O", 0.9295, 0.1408, 0.5575], ["Hf", 0.751, 0.2017, 0.5094], ["La", 0.9043, 0.4925, 0.4503], ["O", 0.7709, 0.872, 0.6246], ["O", 0.0013, 0.8921, 0.4935], ["O", 0.0321, 0.4317, 0.6126], ["O", 0.1796, 0.2003, 0.3171], ["O", 0.2477, 0.7201, 0.6913], ["O", 0.5826, 0.5963, 0.3653], ["O", 0.136, 0.9664, 0.2253], ["La", 0.9179, 0.0206, 0.7341], ["Hf", 0.5, 0.9053, 0.0389], ["O", 0.2172, 0.9286, 0.7612], ["O", 0.0933, 0.5873, 0.7999], ["O", 0.5584, 0.1225, 0.4825], ["Hf", 0.2228, 0.0608, 0.888], ["O", 0.6789, 0.8326, 0.0586], ["O", 0.1035, 0.9232, 0.9623], ["O", 0.1412, 0.1418, 0.0349], ["O", 0.9904, 0.7294, 0.9795], ["Hf", 0.3974, 0.7083, 0.7943], ["La", 0.5019, 0.2231, 0.0339], ["O", 0.5838, 0.0405, 0.1311], ["O", 0.0896, 0.7006, 0.2101], ["O", 0.3397, 0.2005, 0.8755], ["O", 0.2763, 0.7276, 0.9377], ["O", 0.5988, 0.8876, 0.363], ["La", 0.3966, 0.6138, 0.0928], ["O", 0.6591, 0.355, 0.4661], ["Hf", 0.807, 0.2769, 0.2358], ["O", 0.0175, 0.8196, 0.7069], ["La", 0.7172, 0.7459, 0.2665], ["O", 0.8911, 0.893, 0.1813], ["O", 0.7554, 0.4542, 0.2517], ["O", 0.4572, 0.795, 0.1578], ["O", 0.4156, 0.5423, 0.8508], ["O", 0.8864, 0.2921, 0.3937], ["Hf", 0.9417, 0.4752, 0.7714], ["Hf", 0.992, 0.24, 0.0154], ["La", 0.6427, 0.5276, 0.7596], ["Hf", 0.5742, 0.4257, 0.3123], ["O", 0.8507, 0.5986, 0.6555], ["Hf", 0.1621, 0.8662, 0.5838], ["O", 0.5475, 0.4642, 0.1326], ["O", 0.6387, 0.6232, 0.9472], ["O", 0.6478, 0.3587, 0.9383], ["O", 0.6285, 0.2483, 0.2292], ["Hf", 0.1252, 0.774, 0.851], ["O", 0.9036, 0.1462, 0.1535], ["La", 0.2599, 0.3857, 0.8949], ["O", 0.0642, 0.3389, 0.1528]]}, "structure_after_r2scan": {"lattice_angstrom": [[11.076, 0.135, -0.452], [0.135, 11.397, 0.245], [-0.452, 0.245, 11.192]], "sites_fractional": [["O", 0.8299, 0.6869, 0.4119], ["La", 0.4156, 0.3849, 0.562], ["O", 0.1384, 0.4736, 0.3343], ["O", 0.851, 0.3723, 0.0794], ["Hf", 0.2366, 0.3527, 0.247], ["La", 0.1083, 0.2407, 0.5896], ["O", 0.4095, 0.3807, 0.3376], ["La", 0.0149, 0.5275, 0.1064], ["O", 0.3012, 0.5661, 0.5267], ["O", 0.1744, 0.032, 0.509], ["Hf", 0.2637, 0.0895, 0.1722], ["O", 0.3438, 0.6441, 0.3074], ["O", 0.7637, 0.1026, 0.3404], ["O", 0.3241, 0.2122, 0.555], ["O", 0.2435, 0.7968, 0.4521], ["Hf", 0.1712, 0.5583, 0.6437], ["Hf", 0.5928, 0.0244, 0.3231], ["Hf", 0.343, 0.0716, 0.4665], ["O", 0.7283, 0.1294, 0.6782], ["Hf", 0.8841, 0.7654, 0.5615], ["O", 0.8142, 0.6301, 0.1102], ["O", 0.4064, 0.0383, 0.3004], ["La", 0.9942, 0.0385, 0.3483], ["Hf", 0.79, 0.732, 0.9547], ["O", 0.3313, 0.2532, 0.1262], ["O", 0.0624, 0.6436, 0.5148], ["O", 0.7982, 0.8926, 0.8678], ["O", 0.0914, 0.1531, 0.7722], ["O", 0.8351, 0.5546, 0.8994], ["La", 0.5973, 0.9584, 0.6984], ["O", 0.4929, 0.8574, 0.8627], ["O", 0.8603, 0.1676, 0.9041], ["Hf", 0.7008, 0.2487, 0.8054], ["O", 0.5127, 0.6866, 0.6745], ["O", 0.4176, 0.9388, 0.569], ["O", 0.5715, 0.349, 0.7041], ["O", 0.8133, 0.3709, 0.7367], ["O", 0.6135, 0.1101, 0.8882], ["O", 0.3519, 0.0123, 0.0352], ["La", 0.4528, 0.7377, 0.4645], ["Hf", 0.7047, 0.4885, 0.0485], ["Hf", 0.0579, 0.8478, 0.1146], ["Hf", 0.1843, 0.6415, 0.3733], ["O", 0.2505, 0.3981, 0.6902], ["O", 0.0358, 0.3832, 0.9173], ["O", 0.2299, 0.4736, 0.0987], ["La", 0.7786, 0.0195, 0.0374], ["O", 0.9274, 0.1132, 0.5583], ["Hf", 0.755, 0.1794, 0.5028], ["La", 0.8624, 0.4879, 0.4688], ["O", 0.7674, 0.8809, 0.6133], ["O", 0.9983, 0.8783, 0.4775], ["O", 0.0234, 0.4353, 0.6279], ["O", 0.2142, 0.18, 0.3196], ["O", 0.248, 0.7207, 0.7039], ["O", 0.5914, 0.5729, 0.4072], ["O", 0.1492, 0.9628, 0.2159], ["La", 0.9221, 0.0155, 0.7454], ["Hf", 0.5033, 0.9004, 0.0363], ["O", 0.2074, 0.9336, 0.7579], ["O", 0.0997, 0.5876, 0.8091], ["O", 0.5793, 0.1033, 0.4793], ["Hf", 0.2181, 0.0626, 0.8803], ["O", 0.6841, 0.8332, 0.0575], ["O", 0.0896, 0.9268, 0.9473], ["O", 0.1373, 0.1414, 0.0234], ["O", 0.9921, 0.7284, 0.977], ["Hf", 0.4062, 0.7062, 0.8118], ["La", 0.5042, 0.2137, 0.0252], ["O", 0.5889, 0.0344, 0.1341], ["O", 0.1066, 0.6973, 0.2066], ["O", 0.3344, 0.1962, 0.8721], ["O", 0.2864, 0.7518, 0.9474], ["O", 0.6114, 0.8626, 0.3713], ["La", 0.3677, 0.6221, 0.1099], ["O", 0.6791, 0.3395, 0.4594], ["Hf", 0.815, 0.2837, 0.2417], ["O", 0.0153, 0.8154, 0.6989], ["La", 0.6878, 0.71, 0.2529], ["O", 0.9108, 0.8992, 0.175], ["O", 0.7713, 0.4607, 0.2677], ["O", 0.4797, 0.7855, 0.158], ["O", 0.3927, 0.5455, 0.8798], ["O", 0.9071, 0.2839, 0.4039], ["Hf", 0.9436, 0.4845, 0.7817], ["Hf", 0.987, 0.244, 0.023], ["La", 0.6514, 0.5344, 0.7454], ["Hf", 0.5814, 0.4265, 0.3142], ["O", 0.8417, 0.6083, 0.6555], ["Hf", 0.161, 0.8671, 0.5832], ["O", 0.5646, 0.5255, 0.1503], ["O", 0.6324, 0.6349, 0.9249], ["O", 0.6401, 0.3649, 0.9357], ["O", 0.6336, 0.2845, 0.201], ["Hf", 0.1249, 0.7739, 0.8519], ["O", 0.9018, 0.152, 0.1573], ["La", 0.2537, 0.3827, 0.902], ["O", 0.0676, 0.3246, 0.1655]]}, "run_times": ["r²SCAN and HSE06 on the channel's crystal in our DFT code (8 atoms): 8 s on 16 vCPUs (Intel Xeon).", "melt, quench and vibrations of the glass with PET-MAD, 6 runs (98 atoms): 1,473 to 1,861 s each on 4 vCPUs (AMD EPYC).", "r²SCAN relaxation of the glass in our DFT code, 6 runs (98 atoms): 194 to 507 s each on 16 vCPUs (AMD EPYC, Intel Xeon).", "levels of the glass in our DFT code, once with HSE06 and twice with dielectric-dependent PBE0, 6 runs (98 atoms): 481 to 1,260 s each on 16 vCPUs (AMD EPYC, Intel Xeon).", "melt and quench of the insulator on the channel with PET-MAD, 10 runs (264 atoms): 728 to 1,392 s each on 16 vCPUs (AMD EPYC, Intel Xeon).", "r²SCAN relaxation of the stack in our DFT code, 10 runs (360 atoms): 222 to 858 s each on 16 vCPUs (AMD EPYC, Intel Xeon)."]}